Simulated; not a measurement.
{"formula": "CdAlSbTe", "space_group": "R3m", "property": "a calculation that gave no result", "of": {"calculation": "a switching path"}, "method": {"name": "a switching path, for the crystal as relaxed in r²SCAN+rVV10", "program": "The DFT code for the ground state"}, "notes": ["The remaining notes are on the crystal's structure and ground state.", "The gap in r²SCAN+rVV10 is typically 20 to 30% too narrow, by our tests.", "With spin–orbit coupling a gap in r²SCAN+rVV10 is usually too narrow, so it needn't be nearer the real one than the gap without."], "structure": {"cell": {"a": 4.44, "c": 22.177}, "sites": [["Cd", "3a", 0, 0, 0], ["Al", "3a", 0, 0, 0.4946], ["Sb", "3a", 0, 0, 0.1249], ["Te", "3a", 0, 0, 0.614]], "relaxed_in": "r²SCAN+rVV10", "starting_structure": "a calculated one from the Materials Project"}, "ground_state": {"method": "r²SCAN+rVV10", "program": "dft", "energy_above_hull_meV_per_atom": 15, "magnetic_order": "none"}, "notes_on_the_results": {"notes": ["The polarisation would be the change from a reference, a non-polar structure halfway to the reversed crystal, and each one that DFT was given couldn't be relaxed, or changed too far as it relaxed. The search found only far references, which take a large shear, or a shift of over 1.2 Å for some atom or 0.56 Å as a root mean square. A real crystal may well not switch by so long a route."]}, "run_times": {"this_calculation": ["r²SCAN+rVV10 relaxation (4 atoms, 75 k-points, 14 steps): 25 s on 4 vCPUs (AMD EPYC).", "r²SCAN+rVV10 relaxation, 2 runs (4 atoms): 11 s (405 k-points, 6 steps) and 22 s (1,936 k-points, 4 steps) on 16 vCPUs (AMD EPYC).", "Together these used 10 vCPU-minutes."]}}